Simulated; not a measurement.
{"formula": "Sc3CoAl5", "space_group": "Amm2", "property": "relaxed structure and formation energy", "method": {"name": "r²SCAN", "program": "dft", "known_error": "On alloys and other crystals with few anions or none in our tests, it missed measured formation enthalpies by 0.05 eV per atom and volumes by 1.5% on average. Its competing phases and elements may have used any of our builds. Put on one zero, their energies agreed within 0.13 meV per atom in nine of ten, but about one magnetic run in fifty ended in another state."}, "notes": ["A learned potential took the relaxation's first steps, and DFT finished it. No distortion of lower symmetry was looked for, except any that an order of spins or orbitals brings, so the crystal may be unstable against one.", "The hull is built from a list of measured and predicted phases of these elements, in the same method. Most of those were relaxed by a learned potential and then loosely by DFT, which in a few left the potential's cell as it was.", "In our tests the cohesive energies of 22 transition metals missed by 0.4 eV per atom on average, and a compound carries its elements' errors in proportion.", "The states at the Fermi level are averaged over about 0.1 eV.", "A label such as Sc1 counts that element's sites, in the structure's order.", "The formation energy is relative to hcp Sc (ferromagnetic in r²SCAN, unlike the real metal; the moments lower that metal by about 40 meV per Sc atom), ferromagnetic fcc Co (lower in r²SCAN than its usual form) and fcc Al.", "Our list of phases has no other structure of this formula, so none was compared.", "r²SCAN puts the magnetic metals Cr, Fe and Co too low in energy beside many of their compounds, so one that has been made can seem unstable, most of all where that element is among its competing phases. In our tests, the formation energies of CoSb, Co₂P, Zr₂Co, HfCo₂, FeGe, FeSi and Cr₃Si lay about 0.1 to 0.2 eV per atom above measured ones, but those of Pt's alloys with Cr or Fe (CrPt₃, FePt, FePt₃ and Fe₃Pt) lay about as far below."], "structure": {"cell": {"a": 4.239, "b": 11.832, "c": 6.305}, "sites": [["Sc", "2a", 0, 0, 0], ["Sc", "4d", 0, 0.2235, 0.3467], ["Co", "2b", 0.5, 0, 0.3285], ["Al", "2a", 0, 0, 0.4958], ["Al", "4e", 0.5, 0.1224, 0.6461], ["Al", "4e", 0.5, 0.1518, 0.0756]], "relaxed_in": "r²SCAN", "before_relaxation": {"source": "a guess, made by putting other elements into another crystal's structure, and relaxing or resizing it with learned potentials", "space_group": "Amm2", "cell": {"a": 4.244, "b": 11.816, "c": 6.291}, "sites": [["Sc", "2a", 0, 0, 0], ["Sc", "4d", 0, 0.2239, 0.3492], ["Co", "2b", 0.5, 0, 0.3311], ["Al", "2a", 0, 0, 0.5022], ["Al", "4e", 0.5, 0.1227, 0.6495], ["Al", "4e", 0.5, 0.1521, 0.0762]]}}, "values": {"formation_energy_eV_per_atom": -0.483, "energy_above_hull_meV_per_atom": 51, "cohesive_energy_eV_per_atom": 4.35, "band_gap_eV": 0.0, "states_at_fermi_level_per_eV_per_atom": 0.46, "unenhanced_sommerfeld_coefficient_mJ_per_K2_per_mol_of_atoms": 1.08, "density_g_per_cm3": 3.45, "volume_Å3_per_atom": 17.57, "magnetic_order": "none", "dimensions_of_bonding": 3, "is_polar": true, "nearest_neighbours_Å": {"Co–Al": 2.37, "Sc–Al": 2.81}, "neighbours": {"Sc1": "10 Al at 2.82 to 3.40 Å, 2 Co at 2.96 Å and 4 Sc (2 at 3.41 and 2 at 3.43 Å)", "Sc2": "9 Al at 2.81 to 3.08 Å, 4 Sc (2 at 3.21, 1 at 3.41 and 1 at 3.43 Å) and 2 Co at 3.39 Å", "Co": "6 Al (2 at 2.37, 2 at 2.40 and 2 at 2.47 Å) and 2 Sc at 2.96 Å", "Al1": "2 Co at 2.37 Å (127° apart), 4 Al at 2.74 Å and 4 Sc (2 at 2.81, 1 at 3.13 and 1 at 3.18 Å)", "Al2": "1 Co at 2.47 Å, 5 Al at 2.71 to 2.90 Å and 6 Sc (2 at 3.07, 2 at 3.08 and 2 at 3.40 Å)", "Al3": "1 Co at 2.40 Å, 2 Al at 2.71 and 2.73 Å and 6 Sc (2 at 2.82, 2 at 2.85 and 2 at 2.96 Å)"}, "lowest_mixture_of_other_formulas": [{"formula": "Sc2CoAl3", "space_group": "P6_3/mmc", "share_of_atoms": 0.667, "formation_energy_eV_per_atom": -0.536, "structure_is_by_analogy": true}, {"formula": "ScAl2", "space_group": "Fd-3m", "share_of_atoms": 0.333, "formation_energy_eV_per_atom": -0.53, "structure_is_from": "the Materials Project"}], "energy_above_that_mixture_meV_per_atom": 51}, "notes_on_the_results": {"notes": ["The relaxed crystal is itself among the listed phases, one built by analogy with a form of Sc₃CoGa₅.", "No lower state came from starting with parallel or opposed spins."]}, "run_times": {"relaxation_and_ground_state": ["The learned potential PET-OMat, first guess at the structure, which DFT may not use (9 atoms): 11 s on 4 vCPUs (AMD EPYC).", "r²SCAN single point, 8 runs (9 atoms): from 10 s (192 k-points, light settings) to 28 s (576 k-points) on 4 vCPUs (AMD EPYC), summing to 2.5 min.", "r²SCAN single point, 4 runs (18 atoms, spin-polarised, light settings): from 16 s (96 k-points) to 22 s (144 k-points) on 16 vCPUs (AMD EPYC), summing to 73 s.", "r²SCAN relaxation (9 atoms, 240 k-points, 4 steps): 10 s on 16 vCPUs (AMD EPYC).", "r²SCAN single point with band energies (9 atoms, 320 k-points, bands at 246 k-points): 10 s on 16 vCPUs (AMD EPYC).", "Together these used 36 vCPU-minutes."]}}